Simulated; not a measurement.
{"formula": "Ca5Al6O14", "space_group": "Cmc2_1", "property": "dielectric response", "method": {"name": "r²SCAN perturbation theory, at 0 K", "program": "dft", "known_error": "In our tests against measurements, in r²SCAN, electronic permittivities of main-group and closed-shell compounds were typically 4% too high (65 crystals), and static ones under 20 were 4% off (85, mostly measured at room temperature)."}, "notes": ["The indices and the reflectance, at normal incidence, hold well below the gap and above the vibrations, and the polarisability is by Clausius and Mossotti's relation. A single permittivity is a mean over directions, and the single index and the reflectance follow from the mean electronic permittivity. The principal indices are listed lowest first, and the birefringence is their spread.", "Tensors have x along a and y in the plane of a and b, and a Born tensor is that of the atom at its site's listed position, with a row for each direction of the field. An element's sites are numbered in the structure's order.", "The listed frequencies are harmonic, at Γ and transverse, with each degenerate set given once. Stability away from Γ wasn't calculated.", "The static permittivity is for a cell that keeps its shape, so it leaves out any part from a piezoelectric strain.", "The remaining notes are on the crystal's structure and ground state.", "The gap in r²SCAN is typically 20 to 30% too narrow, by our tests."], "structure": {"cell": {"a": 11.264, "b": 10.977, "c": 10.283}, "sites": [["Ca", "4a", 0, 0.0245, 0], ["Ca", "8b", 0.1416, 0.3182, 0.0423], ["Ca", "8b", 0.1586, 0.3936, 0.4917], ["Al", "4a", 0, 0.201, 0.3019], ["Al", "4a", 0, 0.4988, 0.7785], ["Al", "8b", 0.1435, 0.1459, 0.7325], ["Al", "8b", 0.2442, 0.0985, 0.2657], ["O", "4a", 0, 0.1272, 0.6737], ["O", "4a", 0, 0.1987, 0.1329], ["O", "4a", 0, 0.3544, 0.3528], ["O", "4a", 0, 0.4929, 0.1093], ["O", "8b", 0.1271, 0.4358, 0.8562], ["O", "8b", 0.1263, 0.1317, 0.3703], ["O", "8b", 0.1593, 0.1488, 0.9015], ["O", "8b", 0.2152, 0.2767, 0.6656], ["O", "8b", 0.2261, 0.0249, 0.6566]], "relaxed_in": "r²SCAN", "starting_structure": "a measured one from the Crystallography Open Database"}, "values": {"static_permittivity": 9.58, "electronic_permittivity": 2.92, "ionic_permittivity": 6.66, "refractive_index": 1.71, "principal_refractive_indices": [1.706, 1.708, 1.712], "birefringence": 0.006, "reflectance_below_the_gap": 0.068, "electronic_polarisability_Å3_per_formula_unit": 29.6, "static_permittivity_tensor": [[10.4, 0, 0], [0, 11.3, 0], [0, 0, 7.05]], "electronic_permittivity_tensor": [[2.92, 0, 0], [0, 2.93, 0], [0, 0, 2.91]], "born_charges_e": [{"site": "Ca1", "mean": 2.38, "tensor": [[2.33, 0, 0], [0, 2.44, 0.04], [0, 0.03, 2.37]]}, {"site": "Ca2", "mean": 2.32, "tensor": [[2.16, -0.02, -0.09], [0, 2.48, -0.06], [-0.07, 0, 2.31]]}, {"site": "Ca3", "mean": 2.35, "tensor": [[2.43, -0.2, 0.13], [-0.22, 2.18, -0.02], [0.1, 0.02, 2.44]]}, {"site": "Al1", "mean": 2.45, "tensor": [[2.52, 0, 0], [0, 2.46, -0.09], [0, 0, 2.38]]}, {"site": "Al2", "mean": 2.53, "tensor": [[2.66, 0, 0], [0, 2.3, -0.04], [0, -0.06, 2.64]]}, {"site": "Al3", "mean": 2.51, "tensor": [[2.51, 0.09, 0.03], [0.12, 2.54, 0.05], [-0.04, 0.01, 2.49]]}, {"site": "Al4", "mean": 2.56, "tensor": [[2.55, -0.09, -0.02], [-0.05, 2.67, -0.01], [0.04, -0.07, 2.45]]}, {"site": "O1", "mean": -1.86, "tensor": [[-2.41, 0, 0], [0, -1.5, -0.18], [0, -0.17, -1.67]]}, {"site": "O2", "mean": -1.98, "tensor": [[-1.89, 0, 0], [0, -1.9, 0.05], [0, 0.05, -2.15]]}, {"site": "O3", "mean": -1.93, "tensor": [[-1.73, 0, 0], [0, -2.32, -0.04], [0, -0.15, -1.75]]}, {"site": "O4", "mean": -1.95, "tensor": [[-1.99, 0, 0], [0, -1.78, 0.01], [0, 0.02, -2.08]]}, {"site": "O5", "mean": -1.91, "tensor": [[-2.02, 0.25, -0.01], [0.29, -1.76, 0.11], [0.05, 0.02, -1.96]]}, {"site": "O6", "mean": -1.84, "tensor": [[-2.13, 0.2, 0.04], [0.18, -1.73, 0.07], [0.06, 0.07, -1.66]]}, {"site": "O7", "mean": -1.98, "tensor": [[-1.9, -0.02, -0.05], [-0.01, -1.86, -0.14], [-0.06, -0.15, -2.19]]}, {"site": "O8", "mean": -1.93, "tensor": [[-1.62, -0.12, 0.09], [-0.13, -2.26, 0.04], [0.11, 0.01, -1.92]]}, {"site": "O9", "mean": -1.89, "tensor": [[-1.73, 0.2, 0.21], [0.16, -2.13, 0.02], [0.18, 0.03, -1.82]]}], "infrared_active_frequencies_cm-1": [81, 101, 113, 115, 116, 128, 128, 139, 143, 149, 149, 160, 163, 170, 179, 183, 186, 192, 194, 198, 209, 209, 218, 222, 224, 228, 231, 244, 248, 249, 249, 253, 259, 266, 267, 269, 274, 277, 283, 285, 295, 297, 304, 306, 307, 309, 311, 314, 316, 326, 336, 341, 343, 349, 349, 352, 363, 366, 368, 371, 379, 387, 403, 413, 419, 430, 435, 441, 446, 459, 474, 479, 506, 507, 511, 559, 563, 567, 587, 588, 592, 597, 603, 604, 611, 623, 623, 648, 683, 683, 692, 712, 715, 735, 748, 751, 761, 762, 772, 772, 776, 784, 786, 790, 796, 799, 827, 834, 834, 865, 875, 889, 914], "permittivity_that_each_adds": [0.45, 0.02, 0.0, 0.52, 0.55, 0.01, 0.35, 0.0, 0.06, 0.0, 0.41, 0.09, 0.01, 0.11, 0.04, 0.0, 0.0, 0.1, 0.0, 0.04, 0.02, 0.06, 0.02, 0.07, 0.0, 0.01, 0.21, 0.18, 0.14, 0.03, 0.2, 0.0, 0.07, 0.03, 0.07, 0.03, 0.09, 0.02, 0.01, 0.02, 0.03, 0.01, 0.01, 0.03, 0.18, 0.07, 0.22, 0.02, 0.0, 0.0, 0.02, 0.03, 0.02, 0.0, 0.0, 0.02, 0.09, 0.07, 0.0, 0.0, 0.43, 0.02, 0.22, 0.08, 0.0, 0.05, 0.0, 0.03, 0.03, 0.01, 0.01, 0.0, 0.0, 0.0, 0.0, 0.01, 0.0, 0.0, 0.02, 0.0, 0.04, 0.03, 0.0, 0.01, 0.01, 0.0, 0.01, 0.0, 0.08, 0.0, 0.02, 0.0, 0.13, 0.04, 0.0, 0.2, 0.01, 0.0, 0.01, 0.07, 0.0, 0.0, 0.01, 0.11, 0.0, 0.03, 0.01, 0.0, 0.01, 0.0, 0.0, 0.0, 0.03], "other_optical_frequencies_cm-1": [68, 91, 110, 137, 150, 166, 191, 191, 215, 235, 247, 260, 280, 300, 307, 324, 343, 353, 372, 405, 408, 434, 444, 513, 550, 599, 650, 684, 745, 746, 780, 787, 826, 916], "highest_polar_longitudinal_frequency_cm-1": 945}, "ground_state": {"method": "r²SCAN", "program": "dft", "energy_above_hull_meV_per_atom": 0, "magnetic_order": "none"}, "notes_on_the_results": {"notes": ["Of the 6.66 that the ions add to the mean permittivity, 0.55 comes from the vibration at 116 cm⁻¹ (kinetic energy 49% Ca, 34% O and 18% Al). The lowest vibration that adds 0.1 or more is at 81 cm⁻¹ (57% Ca and 35% O), and adds 0.45. The polar vibrations' mean frequency, weighted by what each adds and taken over inverse squares, is 165 cm⁻¹.", "The lowest optical vibration's kinetic energy is 44% Ca, 31% O and 25% Al, and the highest one's 76% O and 23% Al."]}, "run_times": {"this_property": ["r²SCAN DFPT Γ-point phonons, permittivity and Born charges with their ground state (50 atoms, 16 k-points, 64-point k-mesh for the field's response in a reduced basis): 28 min on 16 vCPUs (AMD EPYC)."]}}